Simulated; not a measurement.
{"formula": "Na2Fe(SO4)F3", "space_group": "P2_1/m", "property": "band gap and magnetic moments under pressure", "method": {"name": "r²SCAN+U (U = 2.5 eV on Fe), from cells of slightly less and more volume with the shape and atoms relaxed, at 0 K", "program": "dft", "known_error": "In our tests of r²SCAN on nine mostly stiff crystals without moments, the gap's dE/d ln V was on average 1.0 eV from the measured one and its dE/dP 7 meV per GPa, though a soft crystal's error per GPa can be many times that, and those tests say nothing of a magnet's slopes."}, "notes": ["The remaining notes are on the crystal's structure and ground state.", "In our tests on oxides, the gap in r²SCAN with a U missed measured ones by 0.5 eV on average, and was about as often too wide as too narrow.", "r²SCAN+U can choose the wrong magnetic order, or give one to a crystal that really has none."], "caution": "Some of these results are doubtful; see the notes after them.", "values": {"gap_slope_with_pressure_meV_per_GPa": null, "gap_slope_with_log_volume_eV": null, "least_direct_gap_slope_with_log_volume_eV": null, "log_moment_slope_with_log_volume": null, "hydrostatic_bulk_modulus_GPa": null}, "structure": {"cell": {"a": 5.665, "b": 7.385, "c": 6.907, "beta": 110.18}, "sites": [["Na", "2a", 0, 0, 0], ["Na", "2e", 0.0632, 0.25, 0.5921], ["Fe", "2d", 0.5, 0, 0.5], ["S", "2e", 0.5362, 0.25, 0.1191], ["O", "2e", 0.2745, 0.25, 0.9772], ["O", "2e", 0.7225, 0.25, 0.0181], ["O", "4f", 0.4204, 0.5858, 0.7442], ["F", "2e", 0.4556, 0.25, 0.5764], ["F", "4f", 0.147, 0.5063, 0.3496]], "relaxed_in": "r²SCAN+U (U = 2.5 eV on Fe)", "starting_structure": "a calculated one from the Materials Project"}, "ground_state": {"method": "r²SCAN+U", "program": "dft", "energy_above_hull_meV_per_atom": 3, "band_gap_eV": 2.68, "magnetic_order": "antiferromagnetic"}, "notes_on_the_results": {"notes": ["Under pressure the structure rearranges, with atoms moving by up to 0.15 Å, so the numbers that follow may be far off, and don't count as results. With 2% less and more volume (steps of 0.02 in ln V), and the shape and atoms relaxed, in the same magnetic order, the pressure changes by +0.83 and −0.33 GPa, which is a bulk modulus of 28.8 GPa. Each 1% of volume changes a by 0.36%, b by 0.06% and c by 0.73%, and the angles too. The r²SCAN+U gap changes by +11 meV when squeezed and by +2 meV when stretched. Those make no single slope. The squeezed side alone gives a dE/d ln V of −0.56 eV and the stretched side 0.09, and neither counts as a result. The least direct gap changes by +12 meV when squeezed and by 0 meV when stretched. Those make no single slope. The squeezed side alone gives a dE/d ln V of −0.62 eV and the stretched side −0.02, and neither counts as a result. The integral of the spin density's size, which is 0.44 μB per atom, changes by −0.06% when squeezed and by +0.08% when stretched, so d ln m/d ln V is 0.03."]}, "run_times": {"this_property": ["r²SCAN+U relaxation in a fixed cell, 9 runs (22 atoms, 144 k-points, spin-polarised): from 39 s (3 steps) to 1.9 min (6 steps) on 16 vCPUs (AMD EPYC), summing to 12 min.", "r²SCAN+U single point with band energies, 3 runs (22 atoms, 144 k-points, bands at 87 k-points, spin-polarised): 38 to 46 s each on 16 vCPUs (AMD EPYC), summing to 2.0 min.", "Together these used 3.7 vCPU-hours."]}}